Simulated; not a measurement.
{"property": "binding energies and charge levels of a defect pair", "host": "monoclinic HfO₂", "formula": "HfO2", "space_group": "P2_1/c", "defect": "Mg on a site of Hf next to Sn on a site of Hf", "symbol": "Mg_Hf–Sn_Hf", "method": "The defects' values and the gaps are calculated by DFT, and not measured. The main ones are the hybrid HSE06's, with PBE0's and r²SCAN's beside them where those were obtained. The program is the DFT code, a plane-wave PAW code, at 420 eV, with one mean-value k-point in each supercell. In every functional the cell is held at r²SCAN's lattice, and the host's sites and the distances between them are r²SCAN's. At each charge r²SCAN relaxed many starts in the small cell (sites, bonds made or broken, spins and random moves), and the best of those in the main cell. HSE06 then relaxed the best few at the charges that might be stable, with further starts where a carrier might settle on one atom. PBE0, whose gap is wider, relaxed HSE06's lowest states again. Charged cells have Kumagai and Oba's correction (Phys. Rev. B 89, 195205), by our own code, with the static permittivity. Band edges are the perfect crystal's in the same functional, a hybrid's from a coarse mesh plus r²SCAN's change to a fine one, and they aren't shifted to the measured gap. As a check of the size, r²SCAN's lowest structures were relaxed again in the large cell. There is no spin–orbit coupling, dispersion term or vibrational energy. Each run's spin is collinear and fixed. Open shells with no net spin were tried only on dangling bonds in a covalent crystal, or where some moments had turned over by themselves. Holes on separate anions were mostly tried only with parallel spins, so their net spin is undecided.", "known_error": "Against 60 measured levels of pairs, most of them in Si and none a deep one in an oxide, this method's HSE06 missed by 0.09 eV on average and by at most 0.42, so close levels or spins may be in the wrong order, and 14 of the 60 came out metastable or at or beyond a band's edge. Against 18 measured binding energies HSE06 missed by 0.21 eV on average and by at most 0.74, nearly always binding too strongly. Other functionals' values weren't checked against measurements. Levels in wide-gap oxides and nitrides are probably less sure, since they move with the share of exact exchange. The large cell moved about 95% of r²SCAN's levels and bindings by 0.09 eV or less, though it tends to move a layered host's further. Searching 61 defects again, with three times the random moves, found a lower state in HSE06 for 5 of them, by 0.2 to 0.5 eV, and at 7 of 183 stable charges.", "definitions": "The two parts are nearest neighbours of their kinds of site, and an interstitial lies beside its partner or on an atom beside it. A binding energy is the separate parts' energy less the pair's, so it's positive where they attract. At a fixed charge the parts share it in the cheapest way that their counted states allow, which may leave a hole (h⁺) or an electron (e⁻) to the crystal. At a given Fermi level each has its own stable charge, and electrons come and go at that level. A neutral defect is the lowest of its neutral state and its charged ones with their carriers given to the crystal, at the band's edge or self-trapped. Each charge has the lowest sites, shape and spin that were found for it, so a level may join states on unlike sites. Levels are thermodynamic. Stable charges, structures and unlabelled values are HSE06's. A level at or just beyond an edge is of a localised state, and may lie inside the real gap, above all where HSE06's is too narrow. Another functional's values are for the same charges, from its own valence band, and may lie outside its own gap. They're left out where no such state was obtained in it, or its lowest isn't counted. A state isn't counted if a carrier has over 30% of its weight spread on the far half of the atoms, so shallow, hydrogen-like levels are missing, and such a donor or acceptor shows as charged across the gap. Nor is one in which the host breaks down at an extreme charge, by joining its anions with more holes than the parts bring or by further atoms leaving their sites, though most that have a milder charge's shape do count, as do most pairs with v_O at +2. Such states weren't searched in full. A state's energy is its cell's less the perfect cell's, with its electrons exchanged at the valence band's top and no reservoir for its atoms. Its nearest atoms are in Å from its middle. An atom's moment is the spin in its share of the cell, which can be a neighbour's dangling bond's. A small v is a vacancy.", "notes_with_values_in_HSE06_unless_they_name_another_method": ["Some of these results are doubtful; see the notes after them."], "band_gap_eV": {"HSE06": 5.69, "PBE0": 6.45, "r2SCAN": 4.59}, "binding_energies": {"at_fixed_charge": [{"reaction": "Mg_Hf(+1) + Sn_Hf(+1) → Mg_Hf–Sn_Hf(+2)", "binding_eV": {"HSE06": 0.31, "PBE0": 0.31}}, {"reaction": "Mg_Hf(+1) + Sn_Hf(0) → Mg_Hf–Sn_Hf(+1)", "binding_eV": {"HSE06": 0.31, "PBE0": 0.31}}, {"reaction": "Mg_Hf(0) + Sn_Hf(0) → Mg_Hf–Sn_Hf(0)", "binding_eV": {"HSE06": 0.3, "PBE0": 0.3, "r2SCAN": 0.26, "r2SCAN_in_the_large_cell": 0.27}}, {"reaction": "Mg_Hf(-2) + Sn_Hf(0) → Mg_Hf–Sn_Hf(-2)", "binding_eV": {"HSE06": 0.06, "PBE0": 0.06, "r2SCAN": 0.06, "r2SCAN_in_the_large_cell": 0.04}}, {"reaction": "Mg_Hf(-2) + Sn_Hf(-2) → Mg_Hf–Sn_Hf(-4)", "binding_eV": {"HSE06": -0.44, "PBE0": -0.44, "r2SCAN": -0.43, "r2SCAN_in_the_large_cell": -0.52}}], "by_fermi_level_in_HSE06": [{"fermi_level": "the host's own trapped hole's", "reaction": "Mg_Hf(+2) + Sn_Hf(+1) + e⁻ → Mg_Hf–Sn_Hf(+2)", "binding_eV": {"HSE06": 0.26}}, {"fermi_level": "mid-gap", "reaction": "Mg_Hf(-2) + Sn_Hf(0) → Mg_Hf–Sn_Hf(-2)", "binding_eV": {"HSE06": 0.06}}, {"fermi_level": "the conduction band's bottom", "reaction": "Mg_Hf(-2) + Sn_Hf(-2) → Mg_Hf–Sn_Hf(-4)", "binding_eV": {"HSE06": -0.44}}], "between_neutral_defects_in_HSE06": {"binding_eV": {"HSE06": 0.3}, "with_their_carriers_in_the_crystal": []}, "further_apart_in_r2SCAN": {"charge": -2, "about": "Some pairings beyond nearest neighbours, on the nearest pair's kinds of site, each relaxed once at its spin, with no search. A negative energy means that it's bound more strongly.", "pairings": [{"sites_apart_Å": 4.54, "energy_above_the_nearest_pair_eV": {"r2SCAN": 0.03}}]}}, "stable_charges_in_HSE06": [2, 1, 0, -2, -4], "charge_transition_levels": [{"transition": "(+2/+1)", "above_valence_band_eV": {"HSE06": 0.16, "PBE0": 0.54}, "below_conduction_band_in_HSE06_eV": 5.53}, {"transition": "(+1/0)", "above_valence_band_eV": {"HSE06": 0.62, "PBE0": 1.0}, "below_conduction_band_in_HSE06_eV": 5.07}, {"transition": "(0/-2)", "above_valence_band_eV": {"HSE06": 1.44, "PBE0": 1.82, "r2SCAN": 0.58, "r2SCAN_in_the_large_cell": 0.6}, "below_conduction_band_in_HSE06_eV": 4.25}, {"transition": "(-2/-4)", "above_valence_band_eV": {"HSE06": 4.79, "PBE0": 5.18, "r2SCAN": 4.06, "r2SCAN_in_the_large_cell": 4.1}, "below_conduction_band_in_HSE06_eV": 0.9}], "levels_of_metastable_charges_between": [{"transition": "(0/-1)", "above_valence_band_eV": {"HSE06": 1.85, "r2SCAN": 0.8}, "below_conduction_band_in_HSE06_eV": 3.84}, {"transition": "(-1/-2)", "above_valence_band_eV": {"HSE06": 1.03, "r2SCAN": 0.36}, "below_conduction_band_in_HSE06_eV": 4.66}, {"transition": "(-2/-3)", "above_valence_band_eV": {"HSE06": 5.02, "r2SCAN": 4.27}, "below_conduction_band_in_HSE06_eV": 0.67}, {"transition": "(-3/-4)", "above_valence_band_eV": {"HSE06": 4.56, "r2SCAN": 3.85}, "below_conduction_band_in_HSE06_eV": 1.13}], "parts_alone": {"Mg_Hf": {"stable_charges_in_HSE06": [2, 1, 0, -2], "charge_transition_levels": [{"transition": "(+2/+1)", "above_valence_band_eV": {"HSE06": 0.16, "PBE0": 0.54}, "below_conduction_band_in_HSE06_eV": 5.53}, {"transition": "(+1/0)", "above_valence_band_eV": {"HSE06": 0.61, "PBE0": 0.99}, "below_conduction_band_in_HSE06_eV": 5.08}, {"transition": "(0/-2)", "above_valence_band_eV": {"HSE06": 1.32, "PBE0": 1.7, "r2SCAN": 0.48, "r2SCAN_in_the_large_cell": 0.48}, "below_conduction_band_in_HSE06_eV": 4.37}], "levels_of_metastable_charges_between": [{"transition": "(0/-1)", "above_valence_band_eV": {"HSE06": 1.61, "PBE0": 1.99, "r2SCAN": 0.58, "r2SCAN_in_the_large_cell": 0.6}, "below_conduction_band_in_HSE06_eV": 4.08}, {"transition": "(-1/-2)", "above_valence_band_eV": {"HSE06": 1.03, "PBE0": 1.42, "r2SCAN": 0.37, "r2SCAN_in_the_large_cell": 0.36}, "below_conduction_band_in_HSE06_eV": 4.66}]}, "Sn_Hf": {"stable_charges_in_HSE06": [1, 0, -2], "charge_transition_levels": [{"transition": "(+1/0)", "above_valence_band_eV": {"HSE06": 0.16, "PBE0": 0.54}, "below_conduction_band_in_HSE06_eV": 5.53}, {"transition": "(0/-2)", "above_valence_band_eV": {"HSE06": 4.54, "PBE0": 4.94, "r2SCAN": 3.82, "r2SCAN_in_the_large_cell": 3.82}, "below_conduction_band_in_HSE06_eV": 1.15}], "levels_of_metastable_charges_between": [{"transition": "(0/-1)", "above_valence_band_eV": {"HSE06": 4.76, "PBE0": 5.17, "r2SCAN": 4.01, "r2SCAN_in_the_large_cell": 4.01}, "below_conduction_band_in_HSE06_eV": 0.92}, {"transition": "(-1/-2)", "above_valence_band_eV": {"HSE06": 4.31, "PBE0": 4.71, "r2SCAN": 3.62, "r2SCAN_in_the_large_cell": 3.63}, "below_conduction_band_in_HSE06_eV": 1.37}]}}, "states": [{"method": "HSE06", "charge": 2, "stable_for_fermi_levels_eV": [0.0, 0.16], "net_spin_μB": 2, "structure": "One Mg lies on a 7-fold site of Hf, with 7 O at 2.05 to 2.43 Å. One Sn lies on a 7-fold site of Hf, with 6 O at 2.00 to 2.26 Å. Those two atoms are 3.63 Å apart. Of the host's other atoms, these have drawn together: O–O from 2.79 to 1.44 Å. Its largest moments, in μB, are 0.79 on O, 0.77 on O and 0.14 on O.", "energy_eV": {"HSE06": 23503.682}, "of_which_Kumagai_Oba_correction_eV": -0.25, "nearest_atoms": ["Mg -0.32 -1.20 1.32", "Sn 0.32 1.20 -1.32", "O 2.01 2.12 -0.78", "O -0.32 2.57 -2.66", "O 1.48 -0.35 -1.90", "O -1.04 0.09 -0.29", "O 1.12 0.24 1.52", "O -0.89 -2.56 -0.11", "O 1.50 -2.15 1.72", "O -1.23 -2.64 2.59", "O -1.62 0.08 2.41", "O -0.70 2.69 -0.04", "O -0.80 0.07 -2.92", "O 1.00 0.04 2.93", "O -3.18 -2.89 -0.94"]}, {"method": "HSE06", "charge": 1, "stable_for_fermi_levels_eV": [0.16, 0.62], "net_spin_μB": 1, "structure": "One Mg lies on a 7-fold site of Hf, with 7 O at 2.01 to 2.40 Å. One Sn lies on a 7-fold site of Hf, with 6 O at 2.01 to 2.22 Å. Those two atoms are 3.62 Å apart. Of the host's other atoms, these have drawn together: O–O from 2.79 to 1.44 Å. Its largest moments, in μB, are 0.76 on O and 0.14 on O.", "energy_eV": {"HSE06": 23503.84}, "of_which_Kumagai_Oba_correction_eV": -0.202, "nearest_atoms": ["Mg -0.30 -1.19 1.33", "Sn 0.30 1.19 -1.33", "O 2.01 2.11 -0.80", "O -0.80 -2.54 -0.08", "O -0.31 2.59 -2.66", "O 1.50 -0.35 -1.90", "O 1.14 0.25 1.51", "O -1.06 0.08 -0.29", "O 1.53 -2.13 1.71", "O -1.21 -2.61 2.59", "O -1.61 0.10 2.42", "O -0.70 2.69 -0.05", "O -0.79 0.09 -2.92", "O 1.01 0.05 2.93"]}, {"method": "HSE06", "charge": 0, "stable_for_fermi_levels_eV": [0.62, 1.44], "net_spin_μB": 0, "structure": "One Mg lies on a 7-fold site of Hf, with 7 O at 2.03 to 2.32 Å. One Sn lies on a 7-fold site of Hf, with 6 O at 2.01 to 2.21 Å. Those two atoms are 3.65 Å apart. Of the host's other atoms, these have drawn together: O–O from 2.79 to 1.45 Å.", "energy_eV": {"HSE06": 23504.457}, "of_which_Kumagai_Oba_correction_eV": 0, "nearest_atoms": ["Mg -0.21 -1.22 1.34", "Sn 0.21 1.22 -1.34", "O 1.92 2.13 -0.81", "O -0.40 2.63 -2.67", "O -0.86 -2.51 -0.09", "O 1.41 -0.33 -1.91", "O -1.15 0.11 -0.31", "O 1.58 -2.14 1.70", "O 0.95 0.47 1.54", "O -1.28 -2.58 2.59", "O -0.77 2.72 -0.06", "O -0.87 0.12 -2.93", "O 0.88 0.02 2.92", "O -1.72 0.13 2.42"], "next_state_found": {"method": "HSE06", "higher_by_eV": {"HSE06": 0.25}, "net_spin_μB": 0, "structure": "One Mg lies on a 7-fold site of Hf, with 7 O at 2.03 to 2.34 Å. One Sn lies on a 7-fold site of Hf, with 7 O at 2.06 to 2.21 Å. Those two atoms are 3.58 Å apart. Of the host's other atoms, these have drawn together: O–O from 2.79 to 1.46 Å. Of the host's other atoms, these have drawn apart: Hf–O from 2.14 to 2.99 Å."}}, {"method": "HSE06", "charge": -1, "stable_for_fermi_levels_eV": null, "net_spin_μB": 1, "structure": "One Sn lies on a 7-fold site of Hf, with 7 O at 2.04 to 2.36 Å. One Mg lies on a 7-fold site of Hf, with 7 O at 2.01 to 2.57 Å. Those two atoms are 3.63 Å apart. Its largest moments, in μB, are 0.87 on O.", "energy_eV": {"HSE06": 23506.304}, "of_which_Kumagai_Oba_correction_eV": 0.372}, {"method": "HSE06", "charge": -2, "stable_for_fermi_levels_eV": [1.44, 4.79], "net_spin_μB": 0, "structure": "One Mg lies on a 7-fold site of Hf, with 7 O at 2.02 to 2.51 Å. One Sn lies on a 7-fold site of Hf, with 7 O at 2.04 to 2.48 Å. Those two atoms are 3.40 Å apart.", "energy_eV": {"HSE06": 23507.335}, "of_which_Kumagai_Oba_correction_eV": 0.933, "nearest_atoms": ["Mg 1.36 0.15 -1.00", "Sn -1.36 -0.15 1.00", "O 3.06 -0.91 -0.76", "O -3.12 0.87 0.81", "O -2.49 -1.68 1.83", "O 2.45 1.73 -1.81", "O 0.14 -1.35 0.18", "O -0.34 1.35 -0.06", "O -2.15 -0.87 -0.82", "O -0.71 1.18 2.51", "O 2.06 0.88 0.87", "O 0.62 -1.27 -2.51", "O -0.15 -1.32 2.83", "O 0.07 1.33 -2.80"], "next_state_found": {"method": "HSE06", "higher_by_eV": {"HSE06": 0.02}, "net_spin_μB": 0, "structure": "One Mg lies on a 7-fold site of Hf, with 7 O at 2.01 to 2.51 Å. One Sn lies on a 7-fold site of Hf, with 7 O at 2.03 to 2.43 Å. Those two atoms are 3.91 Å apart."}}, {"method": "HSE06", "charge": -3, "stable_for_fermi_levels_eV": null, "net_spin_μB": 1, "structure": "One Sn lies on a 7-fold site of Hf, with 7 O at 2.01 to 2.61 Å. One Mg lies on a 7-fold site of Hf, with 6 O at 2.01 to 2.27 Å. Those two atoms are 3.73 Å apart. Its largest moments, in μB, are 0.41 on Sn and 0.10 on O.", "energy_eV": {"HSE06": 23512.354}, "of_which_Kumagai_Oba_correction_eV": 1.618}, {"method": "HSE06", "charge": -4, "stable_for_fermi_levels_eV": [4.79, 5.69], "net_spin_μB": 0, "structure": "One Sn lies 0.33 Å from a 7-fold site of Hf, with 5 O at 2.09 to 2.59 Å. One Mg lies on a 7-fold site of Hf, with 6 O at 1.99 to 2.28 Å. Those two atoms are 3.66 Å apart.", "energy_eV": {"HSE06": 23516.911}, "of_which_Kumagai_Oba_correction_eV": 2.48, "nearest_atoms": ["Sn 1.27 1.29 -0.27", "Mg -1.27 -1.29 0.27", "O -0.56 0.35 -0.61", "O 0.48 -2.26 0.46", "O -0.55 -0.52 2.13", "O 0.38 3.11 0.45", "O -2.44 -2.77 1.35", "O -2.01 -2.62 -1.30", "O 0.75 2.10 -2.29", "O -2.95 -0.04 1.16", "O 2.40 -0.24 1.35", "O 2.84 -0.30 -1.57", "O 3.31 2.65 -1.42", "O 2.82 2.60 1.53", "O -2.74 0.01 -1.71"], "next_state_found": {"method": "HSE06", "higher_by_eV": {"HSE06": 0.18}, "net_spin_μB": 0, "structure": "One Mg lies on a 7-fold site of Hf, with 6 O at 2.03 to 2.28 Å. One Sn lies on a 7-fold site of Hf, with 7 O at 2.13 to 2.63 Å. Those two atoms are 3.96 Å apart."}}], "search": {"charges_tried": [-6, -5, -4, -3, -2, -1, 0, 1, 2], "r2SCAN_relaxations_in_the_small_cell": 473, "r2SCAN_relaxations_in_the_main_cell": 59, "HSE06_relaxations": 33}, "host_crystal": {"lattice": "relaxed in r²SCAN", "primitive_cell_Å": ["5.1140 0.0000 -0.0063", "0.0000 5.1815 0.0000", "-0.8642 0.0000 5.2243"], "atoms_Å": ["Hf 0.8923 0.2168 1.5230", "Hf 3.3574 4.9648 3.6950", "Hf 3.7896 2.8075 1.0828", "Hf 0.4602 2.3740 4.1351", "O -0.1845 3.8465 2.7241", "O 4.4343 1.3350 2.4938", "O 4.0022 1.2557 5.1060", "O 0.2476 3.9258 0.1120", "O 1.6318 0.8613 3.4243", "O 2.6180 4.3202 1.7937", "O 2.1859 3.4521 4.4058", "O 2.0639 1.7294 0.8121"], "static_permittivity_in_r2SCAN_xx_yy_zz": [19.8, 18.3, 15.0], "supercells": {"small": {"atoms": 96, "nearest_image_Å": 10.6}, "main": {"atoms": 144, "nearest_image_Å": 12.4, "matrix": [[-1, 2, -1], [1, 2, 1], [2, -1, -1]], "k_point": [0.23, -0.23, -0.208]}, "large": {"atoms": 288, "nearest_image_Å": 15.9}}}, "notes_on_the_results": {"notes_with_values_in_HSE06_unless_they_name_another_method": ["Mg_Hf–Sn_Hf(+2) has more bonds between the host's anions than at -2, so its further holes may be held by the rearranged host as much as by the defect.", "Mg_Hf–Sn_Hf(+1) has more bonds between the host's anions than at -2, so its further holes may be held by the rearranged host as much as by the defect.", "Mg_Hf–Sn_Hf(+1) has a state in which atoms of the host have joined or left their sites to take the further holes, which isn't counted. It would lie under the less positive charges for a Fermi level below 0.81 eV. The state that is given lies 0.19 eV above it.", "The search of Mg_Hf–Sn_Hf(+1) was cut short, or few of its relaxations ended as this defect, so a lower state may be missing.", "Mg_Hf–Sn_Hf(+2) has a state in which atoms of the host have joined or left their sites to take the further holes, which isn't counted. It would lie under the less positive charges for a Fermi level below 0.83 eV. The state that is given lies 0.88 eV above it.", "Mg_Hf(+2) has more bonds between the host's anions than at -2, so its further holes may be held by the rearranged host as much as by the defect.", "Mg_Hf(+1) has more bonds between the host's anions than at -2, so its further holes may be held by the rearranged host as much as by the defect.", "Mg_Hf(+1) has a state in which atoms of the host have joined or left their sites to take the further holes, which isn't counted. It would lie under the less positive charges for a Fermi level below 0.79 eV. The state that is given lies 0.19 eV above it.", "Mg_Hf(+2) has a state in which atoms of the host have joined or left their sites to take the further holes, which isn't counted. It would lie under the less positive charges for a Fermi level below 0.81 eV. The state that is given lies 0.86 eV above it.", "In HSE06 the host traps a hole by itself, 0.10 eV from the band's edge, so a further one that a defect holds no more than 0.05 eV deeper isn't counted."]}, "run_times": ["search of many r²SCAN relaxations, four at a time, in the small cell, 12 runs (96 atoms): 1,133 to 3,484 s each on 16 vCPUs (AMD EPYC, Intel Xeon).", "r²SCAN relaxation, in the main cell, 61 runs: 59 to 565 s each on 8 vCPUs (AMD EPYC, Intel Xeon).", "HSE06 band edges, in the primitive cell (12 atoms): 17 s on 32 vCPUs (AMD EPYC).", "r²SCAN band edges, in the primitive cell, 2 runs (12 atoms): 8 to 42 s each on 32 vCPUs (AMD EPYC).", "HSE06 relaxation, in the main cell, 34 runs: 7 to 44 s each on one H100.", "r²SCAN relaxation, in the large cell: 94 s on 32 vCPUs (AMD EPYC).", "r²SCAN relaxation, in the large cell, 5 runs: 7 to 15 s each on one H100.", "PBE0 relaxation, in the main cell, 6 runs: 6 to 30 s each on one H100.", "PBE0 band edges, in the primitive cell (12 atoms): 15 s on 32 vCPUs (AMD EPYC)."]}